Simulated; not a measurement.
{"formula": "C11H11NOS2", "space_group": "P-1", "property": "Bader charges", "method": {"name": "r²SCAN+rVV10, with Bader's analysis of the density", "program": "our DFT code", "known_error": "In our tests on over 100 crystals, our DFT code's and VASP's mean charges of an element differed by 0.01 e in the median, and by about 0.3 e at most, in perchlorates, where our DFT code's match a calculation with all the electrons."}, "notes": ["Sites are numbered by element in the order of the structure's list, and are given only where an element's atoms differ by 0.05 e or more.", "A Bader charge is not an oxidation state: in a salt it's usually smaller, and in an alloy it also counts how the atoms share the space.", "Our own script averages the atoms' charges, and gives any maximum of the density on a bond between two like atoms of a non-metal or metalloid to those atoms.", "The remaining notes are on the crystal's structure and ground state.", "In a crystal of molecules, the gap in r²SCAN+rVV10 was typically 35 to 45% narrower than by G₀W₀ in our tests."], "structure": {"cell": {"a": 6.18, "b": 8.061, "c": 11.102, "alpha": 78.62, "beta": 79.63, "gamma": 76.27}, "sites": [["C", "2i", 0.0003, 0.4729, 0.3248], ["C", "2i", 0.0274, 0.3676, 0.77], ["C", "2i", 0.1495, 0.7385, 0.8576], ["C", "2i", 0.161, 0.6971, 0.5042], ["C", "2i", 0.1856, 0.3429, 0.3431], ["C", "2i", 0.2182, 0.0918, 0.0976], ["C", "2i", 0.215, 0.8665, 0.7633], ["C", "2i", 0.3031, 0.5838, 0.8865], ["C", "2i", 0.4119, 0.3174, 0.2746], ["C", "2i", 0.4314, 0.8372, 0.6987], ["C", "2i", 0.4828, 0.444, 0.1789], ["H", "2i", -0.0263, 0.3975, 0.8637], ["H", "2i", 0.0719, 0.7205, 0.2448], ["H", "2i", 0.0993, 0.9872, 0.7379], ["H", "2i", 0.1673, -0.0133, 0.0676], ["H", "2i", 0.2038, 0.3014, 0.7639], ["H", "2i", 0.2407, 0.056, 0.1954], ["H", "2i", 0.2501, 0.4843, 0.9591], ["H", "2i", 0.3366, 0.4655, 0.5912], ["H", "2i", 0.3757, 0.1153, 0.0426], ["H", "2i", 0.3716, 0.5671, 0.1556], ["H", "2i", 0.4785, 0.9392, 0.6262], ["O", "2i", 0.0586, 0.2499, 0.0753], ["N", "2i", 0.1847, 0.5534, 0.5901], ["S", "2i", 0.1132, 0.1893, 0.4704], ["S", "2i", 0.361, 0.7585, 0.3923]], "relaxed_in": "r²SCAN+rVV10", "starting_structure": "a measured one from the Crystallography Open Database"}, "values": {"mean_charges_e": {"C": 0.11, "H": 0.09, "O": -1.17, "N": -1.33, "S": 0.12}, "charges_of_unlike_sites_e": {"C1": 0.46, "C2": -0.01, "C3": 0.5, "C4": 0.07, "C5": -0.17, "C6": 0.46, "C7": -0.03, "C8": -0.02, "C9": 0.02, "C10": -0.03, "C11": -0.03, "H1": 0.07, "H2": 0.06, "H3": 0.06, "H4": 0.02, "H5": 0.04, "H6": 0.06, "H7": 0.08, "H8": 0.49, "H9": 0.04, "H10": 0.05, "H11": 0.06, "S1": 0.28, "S2": -0.03}, "mean_basin_volumes_Å3": {"C": 9.8, "H": 6.0, "O": 13.9, "N": 12.3, "S": 26.4}}, "ground_state": {"method": "r²SCAN+rVV10", "program": "our DFT code", "energy_above_hull_meV_per_atom": 180, "magnetic_order": "none"}, "notes_on_the_results": {"notes": ["The basins leave out 3% of the cell, where the density is under 0.001 electrons per bohr³.", "The remaining notes are on the crystal's structure and ground state.", "Its volume ends 7% smaller than in the measured structure from which it began. The calculation leaves out thermal and zero-point expansion."]}, "run_times": {"this_property": ["Our DFT code, r²SCAN+rVV10 single point with Bader charges (52 atoms, 90 k-points): 34 s on 16 vCPUs (AMD EPYC)."]}}